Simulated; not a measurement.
{"formula": "La5Ti5O17", "space_group": "Pnnm", "property": "relaxed structure and formation energy", "method": {"name": "r²SCAN+U (U = 1.4 eV on Ti)", "program": "dft", "known_error": "On oxides and halides with a U in our tests, it missed measured formation enthalpies by 0.03 eV per atom and volumes by 1% on average. Its competing phases and elements may have used any of our builds. Put on one zero, their energies agreed within 0.13 meV per atom in nine of ten, but about one magnetic run in fifty ended in another state."}, "notes": ["The hull is built from a list of measured and predicted phases of these elements, in the same method. Most of those were relaxed by a learned potential and then loosely by DFT, which in a few left the potential's cell as it was.", "The energies of the metals with a U, and of O₂, F₂ and Cl₂, each have a shift that is fitted to measured formation enthalpies.", "The states at the Fermi level are averaged over about 0.1 eV.", "A label such as La1 counts that element's sites, in the structure's order.", "The crystal's relaxation began in space group Pmn2_1 with 54 atoms in the primitive cell, and ended within 0.03 Å of the higher symmetry of space group Pnnm.", "The formation energy is relative to double hcp La, Ti's fitted energy and O₂'s fitted energy.", "r²SCAN+U can choose the wrong magnetic order, or give one to a crystal that really has none."], "caution": "Some of these results are doubtful; see the notes after them.", "structure": {"cell": {"a": 5.519, "b": 31.308, "c": 3.958}, "sites": [["La", "2a", 0, 0, 0], ["La", "4g", 0.077, 0.2127, 0], ["La", "4g", 0.4844, 0.0926, 0], ["Ti", "2c", 0, 0.5, 0], ["Ti", "4g", 0.0393, 0.3222, 0], ["Ti", "4g", 0.4967, 0.5918, 0], ["O", "2d", 0, 0.5, 0.5], ["O", "4g", 0.0069, 0.9168, 0], ["O", "4g", 0.1802, 0.7242, 0], ["O", "4g", 0.1926, 0.3792, 0], ["O", "4g", 0.2068, 0.5511, 0], ["O", "4g", 0.2846, 0.6371, 0], ["O", "4g", 0.2943, 0.4656, 0], ["O", "4g", 0.3052, 0.2883, 0], ["O", "4g", 0.4953, 0.8282, 0]], "relaxed_in": "r²SCAN+U (U = 1.4 eV on Ti)", "before_relaxation": {"source": "a calculated one from the Materials Project", "space_group": "Pmn2_1", "cell": {"a": 3.949, "b": 5.501, "c": 31.272}, "sites": [["La", "2a", 0, 0.1749, 0], ["La", "2a", 0, 0.2434, 0.2135], ["La", "2a", 0, 0.3223, 0.4265], ["La", "2a", 0, 0.7319, 0.3058], ["La", "2a", 0, 0.7576, 0.1209], ["Ti", "2a", 0, 0.2171, 0.8909], ["Ti", "2a", 0, 0.2567, 0.7134], ["Ti", "2a", 0, 0.2898, 0.5359], ["Ti", "2a", 0, 0.7512, 0.805], ["Ti", "2a", 0, 0.7594, 0.622], ["O", "2a", 0, 0.0483, 0.6622], ["O", "2a", 0, 0.062, 0.8337], ["O", "2a", 0, 0.0686, 0.4893], ["O", "2a", 0, 0.2365, 0.2969], ["O", "2a", 0, 0.252, 0.1301], ["O", "2a", 0, 0.4365, 0.9377], ["O", "2a", 0, 0.4496, 0.593], ["O", "2a", 0, 0.4644, 0.7648], ["O", "2a", 0, 0.5402, 0.8504], ["O", "2a", 0, 0.5532, 0.6791], ["O", "2a", 0, 0.5564, 0.5016], ["O", "2a", 0, 0.7428, 0.042], ["O", "2a", 0, 0.7432, 0.2134], ["O", "2a", 0, 0.7487, 0.3848], ["O", "2a", 0, 0.9503, 0.9251], ["O", "2a", 0, 0.9608, 0.748], ["O", "2a", 0, 0.9717, 0.5768]]}}, "values": {"formation_energy_eV_per_atom": -3.636, "energy_above_hull_meV_per_atom": 9, "band_gap_eV": 0.0, "states_at_fermi_level_per_eV_per_atom": 0.07, "unenhanced_sommerfeld_coefficient_mJ_per_K2_per_mol_of_atoms": 0.16, "density_g_per_cm3": 5.86, "volume_Å3_per_atom": 12.67, "magnetic_order": "ferromagnetic", "kind_of_order_is_decided_in_this_method": false, "net_moment_μB_per_formula_unit": 1.0, "dimensions_of_bonding": 3, "is_polar": false, "nearest_neighbours_Å": {"Ti–O": 1.81, "La–O": 2.42}, "neighbours": {"La1": "12 O at 2.52 to 3.02 Å [distorted LaO₁₂ cuboctahedron]", "La2": "9 O (7 at 2.42 to 2.68 and 2 at 3.18 Å) [1 more O at 3.41 Å]", "La3": "10 O at 2.45 to 2.90 Å [2 more O at 3.19 Å]", "Ti1 and Ti2": "6 O at 1.81 to 2.20 Å [TiO₆ octahedron, uneven bonds, angles 80 to 101°]", "Ti3": "6 O at 1.84 to 2.13 Å [TiO₆ octahedron, uneven bonds, angles 83 to 102°]", "O1": "2 Ti at 1.98 Å (180° apart) and 4 La (2 at 2.76 and 2 at 2.90 Å)", "O2": "2 Ti at 2.00 Å (164° apart) and 3 La (1 at 2.61, 1 at 2.73 and 1 at 2.82 Å)", "O3 and O8": "1 Ti at 1.81 to 1.89 Å and 3 La at 2.42 to 2.68 Å", "O4, O7 and O9": "2 Ti at 1.94 to 2.13 Å (143 to 165° apart) and 2 La at 2.45 to 2.68 Å", "O5": "2 Ti at 1.97 and 2.04 Å (164° apart) and 4 La (2 at 2.59 and 2 at 3.02 Å)", "O6": "2 Ti at 1.84 and 2.20 Å (165° apart) and 4 La (2 at 2.84 and 2 at 3.18 Å)"}, "shortest_distances_of_other_pairs_Å": {"La–Ti": 3.31, "Ti–Ti": 3.72, "La–La": 3.94}, "lowest_mixture_of_other_formulas": [{"formula": "La2Ti2O7", "space_group": "P2_1", "share_of_atoms": 0.815, "formation_energy_eV_per_atom": -3.661, "structure_is_from": "the Materials Project"}, {"formula": "LaTiO3", "space_group": "Pnma", "share_of_atoms": 0.185, "formation_energy_eV_per_atom": -3.576, "structure_is_from": "the Materials Project"}], "energy_above_that_mixture_meV_per_atom": 9}, "measured": ["Measured on La5Ti5O17 (P21/c): volume 12.55 Å³/atom (293 K, diffraction)."], "notes_on_the_results": {"notes": ["DFT reaches this structure both by itself and after a learned potential has taken the relaxation's first steps. No distortion of lower symmetry was looked for, except any that an order of spins or orbitals brings, so the crystal may be unstable against one.", "Through its 12 O, La1 shares faces with 4 La and 8 Ti, edges with 2 La, and corners with 6 La. Through its 9 O, La2 shares faces with 3 La and 2 Ti, edges with 4 La and 1 Ti, and corners with 2 La and 4 Ti. Through its 10 O, La3 shares faces with 4 La and 4 Ti, edges with 1 La and 4 Ti, and corners with 7 La. Through its 6 O, Ti1 shares faces with 4 La, edges with 4 La, and corners with 6 Ti (Ti–O–Ti 156 to 180°). Through its 6 O, Ti2 shares faces with 4 La, an edge with 1 La, and corners with 2 La and 4 Ti (Ti–O–Ti 143 to 165°). Through its 6 O, Ti3 shares faces with 4 La, edges with 2 La, and corners with 2 La and 6 Ti (Ti–O–Ti 143 to 165°).", "Another structure of this formula, in space group P2_1/c, lies 7 meV per atom below the crystal. That structure has a formation energy of −3.643 eV per atom and 12.7 Å³ per atom, and is listed with 108 atoms in its primitive cell. On its own mesh of k-points, that structure's gap is zero in r²SCAN+U (a full calculation may find another magnetic order, and a gap that differs by about 1 eV). The Materials Project or the COD lists a sample in that space group.", "The magnetic order is undecided, since the lowest states are too close to rank with confidence.", "Occupations of the d shells' natural orbitals, out of 1 for each spin, with U = 1.4 eV on Ti: Ti2, majority 0.30, 0.28, 0.21, 0.18, 0.17 and minority 0.30, 0.28, 0.18, 0.17, 0.15; Ti1, majority 0.37, 0.29, 0.27, 0.16 × 2 and minority 0.28, 0.27, 0.16, 0.15, 0.14; Ti3, majority 0.44, 0.28, 0.25, 0.17, 0.16 and minority 0.27, 0.25, 0.16 × 2, 0.12.", "The electrons with a U may settle in several states, and this is the lowest that a search found in this cell.", "Its Fermi level lies about 0.9 eV above a gap of about 2.6 eV, with 2 electrons between them for every 54 atoms.", "The crystal comes out as a metal with its U, which suits insulators: a U favours moments, and an order of charges or orbitals that would open a gap can be missed."]}, "run_times": {"relaxation_and_ground_state": ["The learned potential PET-MAD, first guess at the structure, which DFT may not use (54 atoms): 21 s on 4 vCPUs (AMD EPYC).", "r²SCAN+U single point, 20 runs: from 23 s (54 atoms, 36 k-points, light settings) to 7.3 min (108 atoms, 80 k-points, spin-polarised) on 16 vCPUs (AMD EPYC), summing to 39 min.", "r²SCAN+U search for the lowest filling of the orbitals, 3 runs (54 atoms, 12 k-points, spin-polarised, light settings): 64 s to 4.5 min each on 16 vCPUs (AMD EPYC), summing to 9.7 min.", "r²SCAN+U relaxation, 11 runs: from 2.0 min (54 atoms, 35 k-points, spin-polarised, 6 steps) to 60 min (108 atoms, 30 k-points, spin-polarised, 17 steps) on 16 vCPUs (AMD EPYC), summing to 1.9 h.", "r²SCAN+U single point (54 atoms, 20 k-points, spin-polarised): 3.3 min on 16 vCPUs (AMD EPYC).", "r²SCAN+U single point with band energies, 3 runs (54 atoms, 160 k-points, spin-polarised): from 2.7 min (bands at 6 k-points) to 6.3 min (bands at 99 k-points) on 16 vCPUs (AMD EPYC), summing to 13 min.", "Together these used 49 vCPU-hours."]}}